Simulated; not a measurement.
{"formula": "Mg2Ni3O8", "space_group": "C2/m", "property": "band gap", "method": {"name": "HSE06, without phonons or spin–orbit coupling, but for the values that name the coupling", "program": "dft", "known_error": "In our tests on eight compounds of Cr, Fe, Co or Ni without moments, HSE06's gap was always wider than the measured one, by 0.5 to 2.3 eV, about as much as it lay above plain r²SCAN's."}, "notes": ["If this gap lies between the filled and the empty d levels of Ni, HSE06 may overstate it, since in pyrite it sets such levels over 1 eV farther apart than GW does (Zhang and Jiang, 2021, Front. Chem. 9, 747972).", "HSE06's band edges were sought on its k-mesh, at points where the ground state's bands lie at or near their edges, and where its own levels pointed to a narrower gap. So a place that symmetry doesn't fix is usually taken from those bands, and is only rough.", "Coordinates of k are in the reciprocal axes of the conventional cell."], "caution": "The crystal's structure or ground state is in some doubt; see the notes after the results.", "structure": {"cell": {"a": 9.949, "b": 5.584, "c": 4.742, "beta": 108.07}, "sites": [["Mg", "4i", 0.2804, 0, 0.8562], ["Ni", "2a", 0, 0, 0], ["Ni", "4h", 0, 0.2544, 0.5], ["O", "4i", 0.103, 0, 0.402], ["O", "4i", 0.3918, 0, 0.564], ["O", "8j", 0.1122, 0.2263, 0.8911]], "relaxed_in": "r²SCAN+U (U = 2.4 eV on Ni)", "starting_structure": "a calculated one from the Alexandria database"}, "values": {"band_gap_eV": 2.6, "gap_type": "indirect", "valence_top_at": "near k = (0, 0.59, 0)", "conduction_bottom_at": "near k = (0.07, 0.44, 0.3)", "least_direct_gap_eV": 2.7, "least_direct_gap_at": "near k = (0.02, 0.46, −0.2)", "band_gap_with_spin_orbit_eV": 2.59}, "ground_state": {"method": "r²SCAN+U", "program": "dft", "energy_above_hull_meV_per_atom": 74, "band_gap_eV": 1.39, "magnetic_order": "none"}, "notes_on_the_results": {"notes": ["The gap with spin–orbit coupling is HSE06's, less the 0.01 eV that the coupling takes from the gap in r²SCAN on this structure.", "The remaining notes are on the crystal's structure and ground state.", "Learned potentials relaxed some other structures of this formula and put them higher, and DFT didn't calculate them, so one may still be lower."]}, "run_times": {"this_property": ["HSE06 single point with band energies (13 atoms, 135 k-points, bands at 9 k-points): 35 s on 16 vCPUs (AMD EPYC).", "r²SCAN single point, 2 runs (13 atoms): 6 s (64 k-points) and 16 s (320 k-points) on 4 vCPUs (AMD EPYC).", "r²SCAN single point with band energies (13 atoms, 64 k-points, bands at 144 k-points): 10 s on 16 vCPUs (AMD EPYC).", "r²SCAN single point with band energies (13 atoms, 64 k-points, bands at 44 k-points): 12 s on 4 vCPUs (AMD EPYC).", "r²SCAN+SOC single point with band energies (13 atoms, 64 k-points, with a search for the band edges over many further k-points): 10 s on 16 vCPUs (AMD EPYC).", "Together these used 17 vCPU-minutes.", "Of these, the runs added for a hybrid functional (methods run: HSE06) used 9.3 vCPU-minutes.", "Of these, the runs added for a study of the band edges with spin–orbit coupling (methods run: r²SCAN, r²SCAN+SOC) used 7.6 vCPU-minutes.", "A calculation may also rest on runs that weren't added for it."]}}